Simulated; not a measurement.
{"molecule": "SeMePh", "what": "The cross section and rate for the ionisation of methyl(phenyl)selenium by electrons, with its polarisability, in the gas", "formula": "C7H8Se", "ligands": {"Me": "methyl", "Ph": "phenyl"}, "about": "Each species is calculated as one molecule in vacuum, in its lowest form found. Molecules are chosen to fill series, and some have never been made.", "series": ["The ions of MMePh, in the gas", "The ions of SePhX, in the gas", "The ions of SeMeX, in the gas", "The ions of SeMe₂₋ₙPhₙ, in the gas"], "method": {"structure": "The lowest form found of the neutral, a singlet, from starts that the learned potential OrbMol-v2 proposed. It was relaxed in ωB97X-D3(BJ), in PySCF.", "cross_section": "The binary-encounter-Bethe (BEB) model of Kim and Rudd (Phys. Rev. A 50, 3954), a formula with no fitted constant, on the binding and kinetic energies of Hartree–Fock orbitals from PySCF 2.15.1. Those are in def2-TZVP. The level with the largest share (95%) of the orbital that ωB97X-D3(BJ)'s ion lacks is moved to ωB97M-V's vertical ionisation energy, as is any that lies above that, and the others keep Hartree–Fock's energies, which are often too deep. The rates depend strongly on those levels, so they're rougher than the peak. It's the total over all the ions that a collision gives, but leaves out excitation followed by autoionisation. Orbitals of like energies are listed together. Atoms beyond Ne have that basis uncontracted, and SBKJC core potentials, after Huo and Kim (Chem. Phys. Lett. 319, 576). Ionisation from those cores is left out.", "on_G₀W₀'s_levels": "The same sum, on ωB97X-D3(BJ)'s orbitals in that basis, with their binding energies from PySCF's G₀W₀ (density-fitted, by analytic continuation), and with no level moved. Each estimates a band of the photoelectron spectrum, without spin–orbit coupling, though beyond about 20 eV a real band often breaks up into satellites. Levels that DFT puts deeper than 40 eV only keep DFT's energies, and are marked so. A level's make-up is Löwdin's, in the free atoms' orbitals.", "dipole_and_polarisability": "ωB97M-V without its VV10 term, in PySCF, with all electrons in x2c-TZVPPall and diffuse functions. The polarisability is the electronic part alone, from the dipole in small static fields."}, "checks_against_measurements": ["On 13 measured peak cross sections of main-group molecules (etchants, CO2 and halides of Si, Ga, Ge and Sn), BEB on Hartree–Fock's levels is off by a mean of 1.54 Å² (20.6%), and it misses the limits that were set beforehand (20% in values, 50% in their differences, and 85% of those with the right sign). Its mean signed error is -9.8%, and its largest is 3.71 Å². Its differences between related molecules are 38% off, and 10 of the 11 that are clearly not zero have the right sign. On those 13, BEB on G₀W₀'s levels is off by 22.7%, and misses the limits too. On 7 more (alcohols, oxides of nitrogen and C2H2), which are too few to judge, the two are off by 12.5% and 20.6%, or 16.1% and 19.5% with a rough value for SiMe4.", "The rates, and the cross sections away from the peak, aren't checked.", "On 240 measured photoelectron bands up to 20 eV, of 50 small closed-shell molecules with no metal (matched in order), G₀W₀ is off by a mean of 0.24 eV (1.6%) and at most 1.0 eV, which passes the limit of 3% that was set beforehand. On 58 measured first bands of closed shells, many with heavy atoms, G₀W₀ is off by a mean of 0.15 eV (1.3%) and at most 0.5 eV, which passes the limit of 3% that was set beforehand. Radicals' aren't checked.", "On 16 measured polarisabilities (of hydrides, halides, three metallocenes and OsO4), ωB97M-V is off by a mean of 0.31 Å³ (3.6%), which passes the limit of 6% that was set beforehand, as do its trends. It had no case like this one, so this counts as unchecked."], "vertical_ionisation_energy_eV": {"ωB97M-V": 7.78, "PBE0-D3(BJ)": 7.64, "r²SCAN-D4": 7.58, "B2GP-PLYP-D3(BJ)": 7.76, "CCSD(T)": 7.86}, "Hartree–Fock_orbitals_[binding_eV,kinetic_eV,electrons]": [[7.9, 23.4, 2, "moved to the ionisation energy"], [9.3, 28.0, 2], [10.4, 22.5, 2], [11.6, 24.9, 2], [12.9, 32.5, 2], [13.6, 36.4, 2], [13.9, 23.7, 2], [14.8, 32.9, 2], [15.9, 30.8, 2], [16.0, 24.9, 2], [16.3, 28.4, 2], [17.1, 33.4, 2], [17.1, 38.6, 2], [18.9, 26.2, 2], [21.4, 33.8, 2], [22.5, 38.7, 2], [23.7, 29.5, 2], [26.9, 35.4, 2], [27.7, 42.0, 2], [28.5, 31.5, 2], [31.5, 38.4, 2], [306.0, 435.9, 14]], "BEB_cross_section_Å²": {"8 eV": 0.0631, "10 eV": 0.777, "12 eV": 1.93, "15 eV": 4.06, "20 eV": 8.12, "30 eV": 14.0, "50 eV": 18.8, "70 eV": 19.6, "100 eV": 18.8, "200 eV": 14.6, "500 eV": 8.43, "1000 eV": 5.08}, "its_peak": {"eV": 70, "Å²": 19.6}, "BEB_rate_coefficient_for_Maxwellian_electrons_m³_per_s": {"kT = 2 eV": {"value": 1e-15, "with_the_methods'_highest_and_lowest_ionisation_energies": [9.9e-16, 1.1e-15]}, "kT = 3 eV": {"value": 6.2e-15, "with_the_methods'_highest_and_lowest_ionisation_energies": [6.1e-15, 6.5e-15]}, "kT = 5 eV": {"value": 3.3e-14, "with_the_methods'_highest_and_lowest_ionisation_energies": [3.2e-14, 3.4e-14]}, "kT = 10 eV": {"value": 1.5e-13, "with_the_methods'_highest_and_lowest_ionisation_energies": [1.5e-13, 1.5e-13]}}, "on_G₀W₀'s_levels": {"G₀W₀_levels_[binding_eV,kinetic_eV,electrons,make-up]": [[7.8, 23.3, 2, "63% Se 4p, 34% C 2p"], [9.3, 30.0, 2, "98% C 2p"], [10.0, 25.1, 2, "71% C 2p, 26% Se 4p"], [11.0, 27.5, 2, "49% Se 4p, 33% C 2p"], [12.0, 34.7, 2, "63% C 2p"], [12.4, 34.9, 2, "63% C 2p, 25% H 1s"], [12.7, 25.3, 2, "92% C 2p"], [13.6, 33.1, 2, "65% C 2p, 25% H 1s"], [14.5, 32.5, 2, "69% C 2p, 25% H 1s"], [14.9, 25.0, 2, "59% C 2p, 32% H 1s"], [15.0, 28.5, 2, "64% C 2p, 27% H 1s"], [15.3, 36.3, 4, "68% C 2p"], [17.1, 26.3, 2, "58% C 2p, 25% H 1s"], [18.9, 36.0, 2, "49% C 2p, 23% C 2s"], [19.7, 39.4, 2, "51% C 2p, 30% C 2s"], [20.8, 30.1, 2, "28% C 2p, 27% C 2s"], [23.2, 38.8, 2, "54% C 2s"], [23.6, 42.7, 2, "59% C 2s, 27% C 2p"], [24.4, 28.1, 2, "40% C 2s, 26% Se 4s"], [26.5, 38.5, 2, "71% C 2s"], [280.0, 435.4, 14, "99% C 1s", "DFT's"]], "BEB_cross_section_Å²": {"8 eV": 0.0501, "10 eV": 0.756, "12 eV": 2.04, "15 eV": 4.61, "20 eV": 9.45, "30 eV": 16.2, "50 eV": 21.2, "70 eV": 21.9, "100 eV": 20.9, "200 eV": 16.1, "500 eV": 9.27, "1000 eV": 5.57}, "its_peak": {"eV": 68, "Å²": 21.9}, "BEB_rate_coefficient_for_Maxwellian_electrons_m³_per_s": {"kT = 2 eV": 1.1e-15, "kT = 3 eV": 6.9e-15, "kT = 5 eV": 3.7e-14, "kT = 10 eV": 1.7e-13}, "agreement": "Its first level, at 7.82 eV, is 1% above ωB97M-V's vertical ionisation energy. Its peak is 12% above that on Hartree–Fock's levels, and its rate at kT = 3 eV is 11% above theirs."}, "in_ωB97M-V": {"dipole_moment_D": 1.15, "mean_polarisability_Å³": 16.9}, "atoms_in_ωB97X-D3(BJ)_Å": "Se 0.000 0.000 0.000; C 0.910 1.379 -0.997; H 0.248 2.235 -1.179; H 1.824 1.699 -0.480; H 1.182 0.925 -1.959; C -0.039 2.272 1.837; C -0.362 2.880 3.054; C -1.029 2.168 4.050; C -1.374 0.833 3.822; C -1.055 0.219 2.613; C -0.384 0.936 1.611; H 0.483 2.851 1.075; H -0.087 3.926 3.219; H -1.279 2.649 4.999; H -1.898 0.262 4.594; H -1.327 -0.827 2.443", "run_times": ["ωB97X-D3(BJ) relaxations of a neutral species, with its vibrations, and its single points in four functionals and with spin–orbit coupling, and its ions at that structure, its Hartree–Fock orbitals and its dipole in small fields, in PySCF (16 atoms): 461 s on 8 vCPUs (AMD EPYC).", "ωB97X-D3(BJ) single points of a neutral and its cation, with the neutral's Hartree–Fock orbitals and G0W0 levels, in PySCF (16 atoms): 135 s on 8 vCPUs (AMD EPYC)."]}